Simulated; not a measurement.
{"formula": "MgCr2F12", "space_group": "P-1", "property": "lattice thermal conductivity", "of": {"temperature_K": 600}, "method": {"name": "the phonons' Boltzmann equation with three-phonon, four-phonon and isotope scattering but none by spins, and wave-like tunnelling between branches, on forces from r²SCAN+U+rVV10", "program": "The DFT code, phono3py 4.13 and FourPhonon 1.3, with our own scripts for the force constants", "known_error": "In our tests near 300 K, some in PBEsol, crystals that were too anharmonic for this method or had imaginary modes came out at 0.3 to 4 times the measured value."}, "notes": ["The crystal is taken as perfectly ordered, and any mixing of its elements on one kind of site, as in a solid solution, would usually lower the conductivity, and greatly if their masses differ widely.", "The forces are those of the ferromagnetic state that was calculated, at 0 K. Heat that the spins carry is left out, and so is their scattering of phonons. That scattering would lower the lattice's part, above all where the spins are disordered. In our test at 300 K, MnF₂, MnO and MnTe, and NiO and Fe₂O₃ with a U, came out at 0.7 to 1.4 times their measured conductivities, but Cr₂O₃ at 3.4 times.", "An element's sites are numbered in the order in which the structure lists them.", "Wavevectors q are in the reciprocal axes of the conventional cell.", "The remaining notes are on the crystal's structure and ground state.", "In our tests on five chlorides and bromides, the gap in r²SCAN with a U was up to 1.5 eV too narrow. We have tested no fluoride, whose gap may be several eV too narrow.", "r²SCAN+U+rVV10 can choose the wrong magnetic order, or give one to a crystal that really has none."], "caution": "Some of these results are doubtful; see the notes after them.", "structure": {"cell": {"a": 4.826, "b": 5.137, "c": 8.363, "alpha": 74.29, "beta": 89.72, "gamma": 63.17}, "sites": [["Mg", "1a", 0, 0, 0], ["Cr", "2i", 0.2661, 0.5094, 0.7357], ["F", "2i", 0.0092, 0.7369, 0.8632], ["F", "2i", 0.0072, 0.2719, 0.4403], ["F", "2i", 0.072, 0.2725, 0.8034], ["F", "2i", 0.4337, 0.7437, 0.7068], ["F", "2i", 0.4533, 0.7403, 0.0701], ["F", "2i", 0.5025, 0.2625, 0.6337]], "relaxed_in": "r²SCAN+U+rVV10 (U = 1 eV on Cr)", "starting_structure": "a calculated one from the Materials Project"}, "values": {"conductivity_W_per_m_K": null}, "ground_state": {"method": "r²SCAN+U+rVV10", "program": "dft", "energy_above_hull_meV_per_atom": 0, "magnetic_order": "ferromagnetic", "kind_of_order_is_decided_in_this_method": false}, "notes_on_the_results": {"notes": ["Those differ slightly, which adds to the error of any difference between the runs, and can by itself fail a check.", "The conductivity isn't settled, since at 600 K the calculated widths of its phonons are on average 13.8% of their frequencies, and we trust this perturbation theory only up to 8%. Without four-phonon scattering, whose calculated rates are unsure once they are so high, the mean width would be 7.2%. The fitted force constants give no imaginary phonon.", "Much of the heat would pass by tunnelling between modes, which this method overestimates in a crystal of weakly bound layers, chains or molecules. The solution itself came to 0.95 W/(m K), as a mean over directions. That and the figures below may be far off, and count as no values. In our tests, crystals that were too anharmonic mostly came out at 0.4 to 0.9 times their measured conductivities, but CuI at 4 times. The force constants were fitted to the forces in 142 randomly displaced supercells, with Born charges found by perturbation theory with PBEsol+U, on the crystal as relaxed in that, with a U of 2.8 eV on Cr.", "By direction, the solution came to 0.92 W/(m K) along a, 1.12 along b and 0.82 along c, and its principal values are 0.78, 0.93 and 1.13. The lowest lies 24° from the normal to a and b. The lowest isn't settled, since much of it is tunnelling between modes, which this method overestimates across weakly bound layers or chains.", "The heat capacity is 3.28 MJ/(m³ K). In displacements as large as classical thermal motion's, the cubic forces are 26% of the harmonic ones. The strongest bonds set that figure, which says little of a loosely held atom. Over all the modes, most of which carry little heat, the phonons' widths are on average 13.8% of their frequencies, and would be 7.2% without four-phonon scattering. Four-phonon collisions make 37% of the scattering of those that carry the heat.", "Half of the heat is carried by phonons below 47 cm⁻¹, and nine tenths below 457, in a spectrum that reaches 798 and whose widest gap runs from 555 to 595. Half is carried by free paths of over 2.3 nm, in modes that hold 0.80% of the heat capacity. Half is carried by phonons that are faster than 2.2 km/s, and half by those that live longer than 1.0 ps. These medians follow whichever modes still carry the heat, so more scattering can raise them.", "By frequency, in steps of 100 cm⁻¹ from zero, the shares of the heat are 74, 7, 4, 3, 2, 2 and 3%, with 4% above 700. By branch, counted from the lowest at each wavevector, the first 6 carry 24, 23, 24, 2, 1 and 1%, and the other 39 together 25%.", "These are the 8 modes with the largest shares of the heat on this mesh of 495 wavevectors, each with its number of equivalent wavevectors, its frequency, speed and lifetime, and their joint share: branch 3 at q = (0, 1/9, 0), ×2, 40 cm⁻¹, 4.5 km/s, 3.5 ps, 3.5%; branch 3 at q = (1/11, 1/9, 0), ×2, 37 cm⁻¹, 4.4 km/s, 2.9 ps, 2.8%; branch 3 at q = (1/11, 0, 0), ×2, 28 cm⁻¹, 3.8 km/s, 3.4 ps, 2.1%; branch 1 at q = (1/11, 0, 0), ×2, 12 cm⁻¹, 2.4 km/s, 8.0 ps, 2.1%; branch 1 at q = (1/11, 1/9, 0), ×2, 19 cm⁻¹, 2.6 km/s, 6.0 ps, 2.0%; branch 3 at q = (0, 1/9, 1/5), ×2, 45 cm⁻¹, 4.4 km/s, 1.8 ps, 1.8%; branch 2 at q = (1/11, 1/9, 0), ×2, 21 cm⁻¹, 2.9 km/s, 4.3 ps, 1.7%; branch 2 at q = (0, 1/9, 0), ×2, 21 cm⁻¹, 2.4 km/s, 5.8 ps, 1.7%. The modes nearest Γ also stand for the longer waves that the mesh misses, so their shares, and those of the lowest frequencies, depend on the mesh. The four-phonon rates are sampled at random, so the lifetime and share of a mode that is scattered mostly that way can be far off.", "It would be 32% higher without four-phonon scattering, the same with one isotope of each element, and the same by relaxation times, which treat every collision as resisting the flow. Tunnelling between modes gives 64% of it, or 0.60 W/(m K), which is left out of the shares of the heat above. Our own correction for the longest sound waves, which phono3py's mesh samples poorly, gives 5% of the conductivity. In grains of 100 nm, whose walls scatter every phonon, it is 0.93 W/(m K), or 98% as much. That includes 0.60 W/(m K) of tunnelling, which was calculated again with the walls' scattering added to the modes' widths. Of the heat in those grains, tunnelling aside, half is carried below 49 cm⁻¹ and nine tenths below 489, and the lowest three branches carry 69%. Tunnelling isn't calculated again for the mean values without four-phonon scattering and with one isotope of each element, but is held at 0.60 W/(m K).", "By the fitted force constants, the lowest optical mode at Γ is 83 cm⁻¹, with 79% of its kinetic energy on F (32% on F4 and 16% on F2) and 21% on Cr; and the lowest mode of the waves that double the cell, at q = (0, 0, 1/2), is 34 cm⁻¹, with 64% of its kinetic energy on F (12% on F5 and 11% on F1) and 29% on Cr. Under 40 cm⁻¹ the fit can be off by tens of cm⁻¹, and can hide a weak instability. A mode can be low because its atoms are heavy, so these shares needn't show which atom is held most loosely.", "At 600 K its phonons are strongly damped. Heat then also shifts their frequencies, which is left out, and can change the value by a third or more.", "A separate calculation of its harmonic spectrum, by frozen waves, found no imaginary mode at its own wavevectors.", "The remaining notes are on the crystal's structure and ground state.", "The magnetic order is undecided, since the lowest states are too close to rank with confidence.", "The gap depends on the order: in r²SCAN+U+rVV10 and on the same k-points, another state, with opposed spins and no net moment, has a gap that is 0.06 eV wider."]}, "run_times": {"this_property": ["Drawing of randomly displaced supercells: 2 s on 4 vCPUs (AMD EPYC).", "r²SCAN+U+rVV10 single point, 141 runs (spin-polarised): from 29 s (45 atoms, 2×2×2 k-mesh) to 12 min (75 atoms, 30 k-points) on 16 vCPUs, summing to 8.0 h.", "r²SCAN+U+rVV10 single point, 2 runs (75 atoms, 30 k-points, spin-polarised): 34 to 36 min each on 32 vCPUs.", "r²SCAN+U+rVV10 single point, 3 runs (spin-polarised): from 17 min (45 atoms, 3×3×3 k-mesh) to 25 min (75 atoms, 3×3×3 k-mesh) on 16 vCPUs (AMD EPYC), summing to 64 min.", "r²SCAN+U+rVV10 single point, with its SCF unconverged (75 atoms, 30 k-points, spin-polarised): 28 min on 16 vCPUs (AMD EPYC).", "PBEsol+U single point, 4 runs (15 atoms, spin-polarised): from 4 s (24 k-points, light settings) to 15 s (60 k-points) on 4 vCPUs (AMD EPYC), summing to 32 s.", "PBEsol+U single point (15 atoms, 192 k-points, spin-polarised): 21 s on 16 vCPUs (AMD EPYC).", "PBEsol+U search for the lowest filling of the orbitals, 2 runs (15 atoms, 18 k-points, spin-polarised, light settings): 9 s to 1.9 min each on 4 vCPUs (AMD EPYC).", "PBEsol+U relaxation, 3 runs (15 atoms, spin-polarised): from 14 s (108 k-points, 2 steps) to 42 s (108 k-points, 12 steps) on 16 vCPUs (AMD EPYC), summing to 81 s.", "PBEsol+U single point with band energies, 2 runs (15 atoms, 196 k-points, spin-polarised): 20 s (bands at 44 k-points) and 27 s (bands at 326 k-points) on 16 vCPUs (AMD EPYC).", "PBEsol+U DFPT permittivity and Born charges with their ground state (15 atoms, 108 k-points, further k-points of its own for the field's response, spin-polarised): 2.6 min on 16 vCPUs (AMD EPYC).", "phono3py and FourPhonon, phonon Boltzmann transport with three-phonon scattering and randomly sampled four-phonon processes, after a fit of force constants to given forces (15 atoms, 495 three-phonon q-points): 9.3 min on 16 vCPUs (AMD EPYC).", "Together these used 193 vCPU-hours."]}}